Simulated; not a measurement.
{"step": "SiH3N(CH3)2* → N(CH3)2* + SiH3*", "covered_by": "N(CH3)2*, 5 in the cell, or 4.0 a nm²", "face": "tetragonal MoSi₂(112)", "about": "Part of a network of reactions for the thermal atomic layer deposition of MoSi2 on itself. The slab was cut from the crystal at rev-vdW-DF2's lattice (a = 3.215, c = 7.867 Å), and is 8.3 Å thick, with its lowest 57% of atoms held and Si outermost. In rev-vdW-DF2 it had the lowest surface energy of 19 endings of 9 low-index faces that aren't polar, each in its smallest cell, at chemical potentials midway between those of the film's equilibria with its two neighbouring solids. In rev-vdW-DF2's tests of this slab with Cl, CO and an adatom, a finer k-mesh than the energies' moved an energy of adsorption by up to 0.02 eV (1.8%), a wider cell (where the site was the same) by 0.03 eV (2.3%), and more held layers by 0.09 eV (7.4%), where the percentages are of those energies' mean size. Its outer atoms shift off their symmetric places, in patterns that lie within 0.02 eV a cell of one another. The film is taken to be this form of the crystal, though it may grow in another, or be amorphous.", "method": "Plane-wave PAW DFT in our DFT code. rev-vdW-DF2 made the structures and vibrations, from starts that learned potentials proposed, and r²SCAN+rVV10, optB88-vdW and RPBE are single points on those structures. optB88-vdW is close kin to rev-vdW-DF2, so their agreement shows little. RPBE has no dispersion, so it binds large fragments too weakly, to the slab and to each other. A star marks what is adsorbed. Energies are electronic, with no zero-point energy unless they say so. PET-MAD ran with D3 dispersion. The slab is Mo24Si60, with its lowest 48 atoms held, in a cell of 1.24 nm² by 25 Å, with a dipole correction. Its k-mesh is 2×2 shifted for structures and 3×3 for energies, which are extrapolated from a Gaussian smearing of 0.2 eV. Each energy had a search for lower electronic states. rev-vdW-DF2's also tested for a magnet, and the other methods have spin only where it found one. In a bond or a structure the slab's atoms are marked (s) and the layer's (l), and z is from the slab's highest atom under the layer alone. Atoms count as bonded within 1.22 times the sum of their covalent radii plus 0.1 Å, and hollows of different stacking aren't told apart. Wavenumbers are with the slab held still, so by the reduced mass the stretch of a bond to one of its atoms is too low, by up to about half where that atom is much the lighter. The layer is held still too, so the stretch of a heavy atom's bond to one of its light atoms can be several times too low. The layer's copies are spectators, and whatever the equation names is added to them. Every structure has that same count, which stay whole on the slab but are arranged anew, and its energy is taken against the layer alone, as its own search arranged it, which needn't be the lowest way. What is added can squeeze the spectators into the rest of a small cell, which can cost more than on a wide face at this coverage. Only a metal atom that is added, bare or in a complex, may bond to spectators, and not if one of its ligands is their like. Any other bond to one counts as another species, and so as another step. Whether such a layer would form, or last at a process's temperature, isn't tested here. Each reactant and product is at its lowest found, in a cell of its own with the whole layer. But SiH3N(CH3)2* was sought by landing the free molecule, so a lower form may lie behind a barrier. A path may pass through such a form, and the values still count from the given one.", "the_layer_alone_in_rev-vdW-DF2": {"copies_by_their_bonds": {"N to 1 Si": 5}}, "search": "The learned potential PET-MAD began 18 scans and 40 guesses with the bonds half made, tried tops in 32 further arrangements of the spectators, and refined the lowest. DFT tried 2 of its lowest paths, and a lower one may exist. Moves between sites, of the spectators too, are taken to be faster than the step.", "known_errors": ["Against 15 barriers of small molecules on Ru, Rh, Ir and NiAl, derived from measurements (three are those of functionals that match molecular beams, one of them RPBE), the mean absolute error was 0.41 eV (46% of the mean size) in rev-vdW-DF2, 0.50 (55%) in r²SCAN+rVV10, 0.35 (39%) in optB88-vdW and 0.16 (18%) in RPBE. On average rev-vdW-DF2 put the 7 from the gas 0.56 eV (77%) too low, the 5 splittings on the surface 0.29 eV (31%) too low and the 3 recombinations 0.28 eV (22%) too high. In rev-vdW-DF2, 29 differences between them of over 0.2 eV (0.87 on average) were 58% off, and 86% had the right sign. So rev-vdW-DF2 missed our pass mark (0.2 eV and 25%, with differences under 50% off and 85% right in sign). RPBE met it. Trends between faces are barely tested. No measured case had a halogen, a precursor or a large ligand, or was on Mo or a silicide.", "That check is of clean faces. Among spectators only two values were checked, water's binding among O on Ru and CO's barrier to burning among O on Rh (with 0.44 of a layer, against the measured 0.5), and the mean absolute error was 0.18 eV (20% of the mean size) in rev-vdW-DF2, 0.33 (37%) in r²SCAN+rVV10, 0.18 (21%) in optB88-vdW and 0.27 (30%) in RPBE. These are too few for a pass.", "A lower arrangement may exist. A fragment that is no step's reactant has seldom had such a start.", "Of 161 random states and tops on covered faces, a search twice as long from another seed found one lower by over 0.1 eV for 29 (18%), by 1.12 eV at most, and only a higher one for 25. It found one for 1 of the 2 that had none.", "In 14 random cases with no spin in the narrower cells, VASP's r²SCAN+rVV10 gave the saddles' heights over their two ends within 0.008 eV of this program's on average (1.0% of their mean size), and 0.04 eV at worst."], "outcome": "The top is a saddle that was converged on DFT's forces, with a negative curvature along its mode. DFT relaxations from its two sides gave the structures before and after it. Those could stop at 0.05 eV/Å, so either may be a shelf and no true minimum. It's the highest point of a path of several stages, not all of which DFT followed. The reactants are still whole on both sides of this saddle, so it only changes how they're bound. ", "top_above_the_reactants_eV": {"covered": {"rev-vdW-DF2": 1.7, "r²SCAN+rVV10": 1.55, "optB88-vdW": 1.86, "RPBE": 3.32, "range": "1.77 eV, 84% of their mean size (0.31 eV without RPBE)"}, "clean": {"rev-vdW-DF2": 0.44, "r²SCAN+rVV10": 0.5, "optB88-vdW": 0.47, "RPBE": 0.41}}, "top_above_the_free_molecule_eV": {"covered": {"rev-vdW-DF2": 1.32, "r²SCAN+rVV10": 1.15, "optB88-vdW": 1.34, "RPBE": 3.58, "range": "2.43 eV, 132% of their mean size (0.19 eV without RPBE)", "signs": "agree"}, "clean": {"rev-vdW-DF2": -0.84, "r²SCAN+rVV10": -0.88, "optB88-vdW": -0.83, "RPBE": 0.19}}, "rise_of_the_top_from_the_clean_face_eV": {"rev-vdW-DF2": 2.16, "r²SCAN+rVV10": 2.03, "optB88-vdW": 2.17, "RPBE": 3.39, "range": "1.36 eV, 56% of their mean size (0.14 eV without RPBE)", "signs": "agree"}, "rates": {"about": "By transition-state theory, at kT/h over the highest in free energy of the top and the two sides, with no tunnelling, diffusion or count of equivalent paths. Where two fragments meet, a constant is per site, and is to be multiplied by both coverages. The adsorbate's atoms vibrate harmonically on a rigid slab, with imaginary modes and those under 50 cm⁻¹ raised to that, which understates the entropy of what is loosely bound. They leave out the layer's own vibrations and the entropy of its arrangements. The products apart have no energy here, so no rise to them is counted.", "°C": [200, 300, 400], "forward": {"rev-vdW-DF2_zero_point_change_to_the_top_eV": -0.03, "rev-vdW-DF2_prefactor_over_the_top_at_300_°C_per_s": "8.8e+09", "log10_rate_constant_per_s": {"rev-vdW-DF2": [-7.8, -4.7, -2.6], "r²SCAN+rVV10": [-6.2, -3.4, -1.4], "optB88-vdW": [-9.5, -6.1, -3.8], "RPBE": [-25.1, -19.0, -14.7], "range": [18.9, 15.6, 13.3], "range_without_RPBE": [3.3, 2.7, 2.4]}}, "from_the_gas": {"about": "Of an ideal gas that is trapped at every collision, and then either leaves or takes this step, on 15 sites a nm². It assumes a free way to where the path begins, which may be a ready hole in the layer, so the real chance may be orders of magnitude lower.", "collisions_per_site_and_s_at_10_Pa": [9300.0, 8500.0, 7800.0], "log10_chance_per_collision_if_the_way_in_is_free": {"rev-vdW-DF2": [-20.7, -18.1, -16.3], "r²SCAN+rVV10": [-18.9, -16.6, -15.0], "optB88-vdW": [-20.9, -18.3, -16.4], "RPBE": [-44.7, -38.0, -33.2], "range": [25.8, 21.4, 18.2], "range_without_RPBE": [2.0, 1.7, 1.4]}}}, "in_rev-vdW-DF2": {"apart": {"SiH3N(CH3)2*": "it lies clear of the slab", "SiH3*": "Si to 1 Si"}, "along_the_path": {"before": {"eV_against_the_top_on_the_structures_mesh": -1.07, "parting_N5–Si10_Å": 1.8, "bonded": "N to 1 Si"}, "top": {"eV_against_the_top_on_the_structures_mesh": 0.0, "parting_N5–Si10_Å": 1.99, "bonded": "N to 1 Si; Si to 2 Si"}, "after": {"eV_against_the_top_on_the_structures_mesh": -0.26, "parting_N5–Si10_Å": 1.99, "bonded": "N to 1 Si; Si to 2 Si; H to 1 Si"}}, "at_the_top": {"bonds_to_the_slab_Å": {"N5–Si(s)": [1.88], "Si10–Si(s)": [2.58, 2.79]}, "own_bonds_Å": {"C1–N5": 1.47, "N5–C6": 1.47, "N5–Si10": 1.99, "Si10–H11": 1.69, "Si10–H12": 1.5, "Si10–H13": 1.5}, "bader_charge_e": -0.61, "bader_charges_e": {"C1": 0.3, "N5": -1.52, "C6": 0.29, "Si10": 2.01}, "work_function_eV": {"the_layer_alone": 3.76, "with_it": 3.47}, "wavenumbers_cm-1": "101i 116 142 160 178 195 291 311 322 331 369 430 520 588 643 739 834 893 930 1029 1036 1083 1125 1146 1206 1376 1404 1419 1433 1439 1455 2093 2113 2922 2933 2998 3000 3037 3091", "to_the_nearest_spectators_Å": ["H4–H(l) 1.87", "H7–H(l) 1.92", "H12–H(l) 2.07"], "structure_Å": "C1 0.00 0.00 2.48; H2 -0.39 0.30 3.46; H3 0.88 -0.65 2.62; H4 -0.75 -0.57 1.93; N5 0.40 1.18 1.69; C6 1.67 1.69 2.25; H7 2.41 0.88 2.22; H8 1.51 2.00 3.30; H9 2.04 2.54 1.66; Si10 -0.90 2.63 1.35; H11 -1.89 3.73 0.53; H12 -0.15 3.71 2.07; H13 -1.88 2.03 2.31; Si(s) 0.38 0.99 -0.18; Si(s) -2.69 1.84 -0.64; H(l) -2.50 0.06 2.08; H(l) 4.33 0.96 2.04; H(l) 1.50 4.92 2.37"}}, "notes": ["SiH3N(CH3)2* is bound differently on the clean face (N to 1 Si), so the two faces' values are of unlike states.", "In RPBE the reactant lies above the free molecule at this structure, so barriers and rates from that state mean little there."], "doubts": ["Some of these results are doubtful; see the notes after them."], "notes_on_the_results": {"doubts": ["In rev-vdW-DF2 1 of 4 starts of SiH3* didn't stay as they were. The lowest of those became SiH2* + H*, 1.00 eV below the given state, which may be short-lived.", "The top, with the layer, moves an atom of the slab by about 0.83 Å, so it doesn't simply lie on the face as that was cut."]}, "run_times": ["a search for a fragment's layers with the learned potential PET-MAD (165 atoms): 3,953 s on 16 vCPUs (AMD EPYC).", "anneals by molecular dynamics, and relaxations with a learned potential, and not DFT (129 atoms): 100 s on one shared H100.", "relaxations with a learned potential, and not DFT (129 atoms): 2 s on one shared H100.", "rev-vdW-DF2 relaxation of a slab in our DFT code, 5 runs (129 atoms): 160 to 683 s each on 16 vCPUs (AMD EPYC, Intel Xeon).", "rev-vdW-DF2 single point on a slab in our DFT code, with a search for lower electronic states, 3 runs (129 to 142 atoms): 66 to 279 s each on 16 vCPUs (AMD EPYC, Intel Xeon).", "a search for a fragment's poses with the learned potential PET-MAD (97 atoms): 1,043 s on 16 vCPUs (AMD EPYC).", "a search for a step's saddles with the learned potential PET-MAD, 2 runs (97 to 142 atoms): 2,340 to 3,203 s each on 16 vCPUs (AMD EPYC, Intel Xeon).", "a search for a fragment's poses among spectators with the learned potential PET-MAD (142 atoms): 731 s on 16 vCPUs (Intel Xeon).", "rev-vdW-DF2 search for a saddle and its ends in our DFT code, with the learned potential PET-MAD choosing the steps (142 atoms): 3,560 s on 16 vCPUs (AMD EPYC).", "r²SCAN+rVV10 single point on a slab in our DFT code, with a search for lower electronic states, 2 runs (129 to 142 atoms): 216 to 371 s each on 16 vCPUs (AMD EPYC, Intel Xeon).", "optB88-vdW single point on a slab in our DFT code, with a search for lower electronic states, 2 runs (129 to 142 atoms): 60 to 65 s each on 16 vCPUs (AMD EPYC, Intel Xeon).", "RPBE single point on a slab in our DFT code, with a search for lower electronic states, 2 runs (129 to 142 atoms): 55 to 77 s each on 16 vCPUs (AMD EPYC, Intel Xeon).", "rev-vdW-DF2 force constants of an adsorbate by finite differences in our DFT code, 3 runs (142 atoms): 611 to 1,210 s each on 16 vCPUs (Intel Xeon)."]}